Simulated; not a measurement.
{"material": "amorphous B₇₄Si₂₆ at 2.229 g/cm³", "family": "covalent amorphous films", "design": {"base": "B", "second": "Si", "second_percent": 26, "third": null, "third_percent": 0, "fourth": null, "fourth_percent": 0, "packing": 93}, "nominal_atomic_percent": {"B": 74.0, "Si": 26.0}, "method": "Learned potentials (NEPs) cooled 6 melts of about 100 atoms (starting temperature 2200 to 2500 K) at 5.2 to 84 K/ps, at the design's density. Of several coolings of each, the amorphous one of lowest energy was annealed by the learned potential PET-MAD. The amorphous ones were 6 from NEP89. r²SCAN+rVV10 then relaxed each glass's atoms at 0 K. Springs hindered gas molecules from forming while it was hot, and where there is Si they also hinder any O from bonding to C or H. The density is an input. So fast a quench leaves far more dangling bonds than a real film has, and the composition may really crystallise or unmix. VASP then calculated the cells in r²SCAN+rVV10 at one k-point, without spin. A cell counts as relaxed if no force is over 0.15 eV/Å. A learned potential proposes how the ions follow a strain or a field, and directions in which it slides are pinned. That can leave one cell's modulus a fifth too high. The moduli are Voigt's averages, an upper bound. Neighbours are counted within 0.4 Å of the sum of their covalent radii but not across four-membered rings, and their means are over the atoms other than hydrogen. The mean bond length averages each kind of bond's median, and leaves out bonds to hydrogen. The formation energy is from the elements' crystals and molecules, whose runs had their own cutoff and k-meshes, with no correction. The electrons' responses are plain r²SCAN's. The spectrum is of independent electrons on a finer mesh, with the empty bands raised by HSE06's shift. The index is at 633 nm, from ε∞ in a finite field, with that spectrum's dispersion. A defect's absorption can pull a cell's index below √ε∞.", "check_against_measurements": {"summary": "Against measurements on deposited films, at their measured densities, this method's mean error, and its root-mean-square error in a change, were: Young's modulus 15% high and 31% (9 cases, and 4 with no value); index 31% high and 76% (10 cases, and 7 with no value); dielectric constant κ 4% low and 23% (13 cases, and 1 with no value). Over amorphous materials of all sorts, they were 1% high and 2% for 50 bond lengths, and 1% high and 13% for 53 coordination numbers. The index did no better than predicting no change. No formation energy or thermal conductivity was compared.", "properties": {"Young's modulus": {"bar": "missed, with an error in a change of 31%, against a bar of 22% and 143% for predicting no change", "least_change_taken_as_resolved": "37%"}, "dielectric constant κ": {"bar": "missed, with an error in a change of 23%, against a bar of 15% and 40% for predicting no change", "least_change_taken_as_resolved": "27%"}, "mean bond length": {"bar": "missed, with an error in a change of 2.7% among films, against a bar of 2% and 22% for predicting no change", "least_change_taken_as_resolved": "4%"}, "mean coordination number": {"bar": "missed, with an error in a change of 13% (15% among films), against a bar of 10% and 69% for predicting no change", "least_change_taken_as_resolved": "17%"}}, "failed": {"refractive index": "an error in a change of 76%, against a bar of 3.5% and 18% for predicting no change"}}, "density_g_per_cm3": {"mean": 2.229, "standard_error": 0.0, "cells": 6}, "youngs_modulus_gpa": {"mean": 193.471, "standard_error": 4.043, "cells": 6}, "mean_coordination": {"mean": 5.24, "standard_error": 0.03, "cells": 6}, "mean_bond_length_angstrom": {"mean": 1.918, "standard_error": 0.003, "cells": 6}, "formation_energy_ev_per_atom": {"mean": 0.288, "standard_error": 0.009, "cells": 6}, "pressure_gpa": {"mean": -5.732, "standard_error": 0.205, "cells": 6}, "reuss_lower_bound_on_youngs_modulus_gpa": 184.768, "neighbours": {"B": {"B": {"number": 4.468, "median_distance_angstrom": 1.794}, "Si": {"number": 1.099, "median_distance_angstrom": 2.074}}, "Si": {"B": {"number": 3.128, "median_distance_angstrom": 2.074}, "Si": {"number": 1.179, "median_distance_angstrom": 2.432}}}, "notes_on_the_results": {"remarks": ["Cell 2 gave no response to a field. Its gap in r²SCAN is under 0.25 eV, which is too narrow for a finite field.", "Cell 3 gave no response to a field. Its ε∞ was very uneven or far too large, as a level in the gap can make it, and is left out.", "Cell 4 gave no response to a field. Its gap in r²SCAN is under 0.25 eV, which is too narrow for a finite field.", "HSE06's highest filled and lowest empty levels at Γ, which may be a defect's, lie 0.69, 0.68, 0.56, 0.52 eV apart in the cells. It puts the six levels on each side of the gap 0.43 eV further apart, on average, than r²SCAN does."]}, "run_times": ["melt and quenches on learned NEPs in LAMMPS, and an anneal on PET-MAD-S 1.6, 6 runs (100 atoms): 4,993 to 5,432 s each on 4 vCPUs (AMD EPYC).", "r²SCAN+rVV10 relaxation in VASP, 6 runs (100 atoms): 321 to 542 s each on 16 vCPUs (AMD EPYC, Intel Xeon).", "r²SCAN response to a field in VASP, 2 runs (100 atoms): 502 to 982 s each on 16 vCPUs (AMD EPYC, Intel Xeon).", "r²SCAN+rVV10 force constants in VASP, 2 runs (100 atoms): 337 to 496 s each on 16 vCPUs (AMD EPYC, Intel Xeon).", "r²SCAN+rVV10 elastic constants in VASP, 6 runs (100 atoms): 443 to 787 s each on 16 vCPUs (AMD EPYC, Intel Xeon).", "HSE06 levels in VASP, 4 runs (100 atoms): 36 to 48 s each on 16 vCPUs (AMD EPYC, Intel Xeon).", "r²SCAN optical spectrum in VASP, 4 runs (100 atoms): 153 to 241 s each on 16 vCPUs (AMD EPYC, Intel Xeon).", "r²SCAN response to a field in VASP, with no result, 2 runs: 20 to 44 s each on 16 vCPUs (AMD EPYC, Intel Xeon)."]}